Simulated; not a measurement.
{"formula": "La2Pd3In5", "space_group": "Cmc2_1", "property": "Bader charges", "method": {"name": "r²SCAN, with Bader's analysis of the density", "program": "our DFT code", "known_error": "In our tests on over 100 crystals, our DFT code's and VASP's mean charges of an element differed by 0.01 e in the median, and by about 0.3 e at most, in perchlorates, where our DFT code's match a calculation with all the electrons."}, "notes": ["Sites are numbered by element in the order of the structure's list, and are given only where an element's atoms differ by 0.05 e or more.", "A Bader charge is not an oxidation state: in a salt it's usually smaller, and in an alloy it also counts how the atoms share the space.", "Our own script averages the atoms' charges, and gives any maximum of the density on a bond between two like atoms of a non-metal or metalloid to those atoms.", "Electrons between the atoms, as in an electride, count as an atom's unless the density has a maximum there."], "structure": {"cell": {"a": 4.629, "b": 26.731, "c": 7.411}, "sites": [["La", "4a", 0, 0.0245, 0], ["La", "4a", 0, 0.3255, 0.0782], ["Pd", "4a", 0, 0.1084, 0.7617], ["Pd", "4a", 0, 0.2717, 0.5917], ["Pd", "4a", 0, 0.4517, 0.7858], ["In", "4a", 0, 0.0982, 0.3798], ["In", "4a", 0, 0.2061, 0.8884], ["In", "4a", 0, 0.2095, 0.2883], ["In", "4a", 0, 0.3739, 0.5292], ["In", "4a", 0, 0.4481, 0.168]], "relaxed_in": "r²SCAN", "starting_structure": "a calculated one from the Alexandria database"}, "values": {"mean_charges_e": {"La": 1.45, "Pd": -1.06, "In": 0.06}, "charges_of_unlike_sites_e": {"Pd1": -1.06, "Pd2": -0.99, "Pd3": -1.12, "In1": -0.02, "In2": 0.14, "In3": 0.0, "In4": 0.21, "In5": -0.05}, "mean_basin_volumes_Å3": {"La": 22.7, "Pd": 23.3, "In": 22.8}}, "ground_state": {"method": "r²SCAN", "program": "our DFT code", "energy_above_hull_meV_per_atom": 4, "magnetic_order": "none"}, "run_times": {"this_property": ["Our DFT code, r²SCAN single point with Bader charges (20 atoms, 288 k-points): 95 s on 16 vCPUs (Intel Xeon)."]}}